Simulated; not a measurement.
{"formula": "La3Ru2Ga7", "space_group": "Cmmm", "property": "electric field gradients and quadrupole couplings", "method": {"name": "r²SCAN", "program": "dft", "known_error": "In our tests on 74 crystals, 83 quadrupole couplings of various elements lay typically 10% from the measured ones, and within 25% four times in five, though small ones can be far off."}, "notes": ["The gradients are for atoms at rest. Vzz is the tensor's principal value of largest size. A coupling is the size of eQVzz/h, for the isotope's tabulated quadrupole moment Q (Stone, IAEA, INDC(NDS)-0833, 2021). A site's number counts its element's sites in the structure's order."], "caution": "Some of these results are doubtful; see the notes after them.", "structure": {"cell": {"a": 4.696, "b": 23.453, "c": 4.728}, "sites": [["La", "2a", 0, 0, 0], ["La", "4i", 0, 0.1857, 0], ["Ru", "4j", 0, 0.3982, 0.5], ["Ga", "2c", 0.5, 0, 0.5], ["Ga", "4i", 0, 0.4055, 0], ["Ga", "4j", 0, 0.0963, 0.5], ["Ga", "4j", 0, 0.2847, 0.5]], "relaxed_in": "r²SCAN", "starting_structure": "a calculated one from the Alexandria database"}, "values": {"sites": {"La1": {"Vzz_1e21_V_per_m2": 1.4, "asymmetry": 0.11, "isotope": "139La", "quadrupole_coupling_size_MHz": 6.99, "highest_NQR_line_MHz": 1.5}, "La2": {"Vzz_1e21_V_per_m2": -2.13, "asymmetry": 0.98, "isotope": "139La", "quadrupole_coupling_size_MHz": 10.6, "highest_NQR_line_MHz": 2.04}, "Ru": {"Vzz_1e21_V_per_m2": 0.85, "asymmetry": 0.15, "isotope": "101Ru", "quadrupole_coupling_size_MHz": 9.46, "highest_NQR_line_MHz": 2.83}, "Ga1": {"Vzz_1e21_V_per_m2": -18.3, "asymmetry": 0.0, "Vzz_axis": "along b (towards a neighbouring Ru)", "isotope": "69Ga", "quadrupole_coupling_size_MHz": 75.8, "highest_NQR_line_MHz": 37.9}, "Ga2": {"Vzz_1e21_V_per_m2": -16.3, "asymmetry": 0.09, "Vzz_axis": "along c (towards a neighbouring Ru)", "isotope": "69Ga", "quadrupole_coupling_size_MHz": 67.3, "highest_NQR_line_MHz": 33.7}, "Ga3": {"Vzz_1e21_V_per_m2": -17.3, "asymmetry": 0.06, "Vzz_axis": "along a (towards a neighbouring Ru)", "isotope": "69Ga", "quadrupole_coupling_size_MHz": 71.3, "highest_NQR_line_MHz": 35.7}, "Ga4": {"Vzz_1e21_V_per_m2": 4.71, "asymmetry": 0.02, "Vzz_axis": "along a", "isotope": "69Ga", "quadrupole_coupling_size_MHz": 19.5, "highest_NQR_line_MHz": 9.75}}}, "ground_state": {"method": "r²SCAN", "program": "dft", "energy_above_hull_meV_per_atom": 98, "magnetic_order": "none"}, "notes_on_the_results": {"notes": ["By Löwdin's projections, Ga1's p orbital along the axis of Vzz holds 0.81 electrons, and the two across it 0.57 each on average; Ga2's p orbital along the axis of Vzz holds 0.79 electrons, and the two across it 0.59 each on average; Ga3's p orbital along the axis of Vzz holds 0.80 electrons, and the two across it 0.59 each on average. These counts move charge from anions to cations, so they compare only between sites with like neighbours, and to about 0.03 electron. In our tests such counts followed large changes of a gradient, but not always those of about 10%.", "At La1, La2 and Ru, a coarser mesh of k-points may change the gradient by up to a quarter, or by 0.04 × 10²¹ V/m² where it is small.", "Where the asymmetry is near 1, Vzz's sign and axis say little."]}, "run_times": {"this_property": ["r²SCAN single point with electric field gradients, 2 runs (12 atoms): 18 s (432 k-points) and 25 s (720 k-points) on 16 vCPUs (Intel Xeon).", "r²SCAN single point (12 atoms, 432 k-points): 28 s on 16 vCPUs (Intel Xeon).", "Together these used 19 vCPU-minutes."]}}